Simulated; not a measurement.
{"formula": "Tl3Pr2TbS6", "space_group": "C2/m", "property": "orbital make-up of the electronic states", "method": {"name": "r²SCAN+rVV10, with Löwdin's projections of the states", "program": "our DFT code", "known_error": "In our tests on 61 crystals, our DFT code and VASP agreed within 0.05 eV on a centre and 1 point on a share nine times in ten, but another choice of orbitals often changes a share by 10 to 60% of itself, and typically moves a centre by 0.1 eV, or by 0.3 for an early metal's d and 0.7 for a metal's p."}, "notes": ["Our DFT code projects the states on free atoms' orbitals, made orthogonal by Löwdin's method, and our own script averages over energy, so counts and shares are approximate.", "A shell's centre is the mean energy of the middle 80% of its filled states, over all its element's atoms, and its marks are the means around their 10% and 90% points. Its count includes its share of the bonds, so a formally empty shell has one too.", "Energies are from the valence-band top, and states are counted down to −17 eV. A shell may have gaps between its marks, so its centre is a mean and needn't be a level. Weight in a distant band can pull a mark far out, and the centre too.", "The shares of the highest filled and the lowest empty state are means over any states that are degenerate with them. Those within 0.3 eV can differ, since a flatter band nearby can outweigh that state.", "The rest of the states lies in shells that aren't named, such as most elements' outer s, or in no orbital, as between the atoms. Most metals' empty p shells aren't projected on, so their neighbours' counts and shares take in part of that weight.", "The d shells of Pr and Tb are wide enough to take in part of the neighbours' states, so their weight in the filled states can be too high.", "These states are calculated without spin–orbit coupling, which would split Tl 6p.", "The remaining notes are on the crystal's structure and ground state.", "Pr and Tb are calculated as trivalent, with their 4f electrons held in the core, so those moments and levels are left out. Their PAW files are pslibrary's, regenerated with an added f projector that was set by agreement with VASP.", "The gap in r²SCAN+rVV10 is typically 20 to 30% too narrow, by our tests.", "The ground state's values with spin–orbit coupling are our DFT code's without it, plus the changes that VASP finds in r²SCAN, since our DFT code can't add it with our PAW files that hold 4f electrons in the core."], "values": {"filled_shells": {"Tl 6s": {"electrons_per_atom": 1.9, "centre_eV": -4.49, "lower_mark_eV": -6.0, "upper_mark_eV": -1.2}, "Tl 6p": {"electrons_per_atom": 0.9, "centre_eV": null, "lower_mark_eV": null, "upper_mark_eV": -2.0}, "Pr 5d": {"electrons_per_atom": 1.8, "centre_eV": null, "lower_mark_eV": null, "upper_mark_eV": -1.6}, "Tb 5d": {"electrons_per_atom": 1.8, "centre_eV": null, "lower_mark_eV": null, "upper_mark_eV": -1.6}, "S 3p": {"electrons_per_atom": 4.7, "centre_eV": -2.43, "lower_mark_eV": -4.0, "upper_mark_eV": -1.3}}, "shares_within_0.3_eV_of_the_valence_band_top_percent": {"S 3p": 75, "Tl 6s": 20, "Pr 5d": 1, "Tl 6p": 1, "the rest": 2}, "shares_within_0.3_eV_of_the_conduction_band_bottom_percent": {"Pr 5d": 58, "Tb 5d": 17, "S 3p": 13, "Tl 6p": 3, "the rest": 9}, "shares_of_the_highest_filled_state_percent": {"S 3p": 77, "Tl 6s": 21, "the rest": 2}, "shares_of_the_lowest_empty_state_percent": {"Pr 5d": 57, "Tb 5d": 20, "S 3p": 12, "the rest": 10}}, "structure": {"cell": {"a": 7.146, "b": 12.374, "c": 7.802, "beta": 107.76}, "sites": [["Tl", "2a", 0, 0, 0], ["Tl", "4g", 0, 0.3323, 0], ["Pr", "4h", 0, 0.1667, 0.5], ["Tb", "2d", 0, 0.5, 0.5], ["S", "4i", 0.2463, 0, 0.708], ["S", "8j", 0.2302, 0.3385, 0.7055]], "relaxed_in": "r²SCAN+rVV10", "starting_structure": "a calculated one from the Alexandria database"}, "ground_state": {"method": "r²SCAN+rVV10", "program": "our DFT code", "energy_above_hull_meV_per_atom": 4, "magnetic_order_without_4f_moments": "none"}, "notes_on_the_results": {"notes": ["Part of Tl 6p lies far down, among the s bands, which pull its lower mark down to −12.3 eV, and can pull its centre too, which comes out at −4.64 eV, so neither is given as a value.", "Part of Pr 5d lies far down, among the s bands, which pull its lower mark down to −11.5 eV, and can pull its centre too, which comes out at −3.62 eV, so neither is given as a value.", "Part of Tb 5d lies far down, among the s bands, which pull its lower mark down to −11.9 eV, and can pull its centre too, which comes out at −3.71 eV, so neither is given as a value."]}, "run_times": {"this_property": ["Our DFT code, r²SCAN+rVV10 single point with density of states (12 atoms, 100 k-points, 800-point k-mesh for the density of states): 48 s on 16 vCPUs (Intel Xeon)."]}}